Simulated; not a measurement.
{"formula": "AuI", "space_group": "P4_2/ncm", "property": "relaxed structure and ground state", "method": {"name": "SCAN", "program": "VASP 6.6.1", "in_general": "The crystal is relaxed with density functional theory in VASP, a plane-wave PAW code, using SCAN, a meta-GGA functional, with spin. DFT starts from a learned potential's guess (PET-MAD or PET-OMat) where that lies near the starting structure, and from the starting structure too where the guess goes far. A few collinear magnetic orders are tried wherever a moment survives, and the relaxation keeps the starting symmetry unless such an order lowers it. All this is at 0 K, for perfectly ordered crystals, without zero-point energy, spin–orbit coupling, a Hubbard U or long-range dispersion forces. VASP gives the energies, forces and stresses, and our own optimiser moves the atoms and the cell, with the stress corrected for the finite cutoff.", "caveats": ["Spin–orbit coupling, which is left out, may narrow this gap. In our tests on 207 iodides, pooled over methods from PBE and r²SCAN to hybrids and G₀W₀, it took 0.2 eV off the gap in the median, and up to 0.5."]}, "structure": {"origin_choice": 2, "cell": {"a": 4.343, "c": 14.156}, "sites": [["Au", "4c", 0, 0, 0.5], ["I", "4e", 0.25, 0.25, 0.1477]], "relaxed_in": "SCAN", "starting_structure": "a measured one from the Crystallography Open Database", "before_relaxation": {"space_group": "P4_2/ncm", "origin_choice": 2, "cell": {"a": 4.35, "c": 13.73}, "sites": [["Au", "4c", 0, 0, 0.5], ["I", "4e", 0.25, 0.25, 0.153]]}}, "values": {"volume_Å3_per_atom": 33.37, "density_g_per_cm3": 8.06, "formation_energy_eV_per_atom": -0.067, "band_gap_eV": 1.71, "least_direct_gap_eV": 2.08, "magnetic_order": "none"}, "measured": ["Measured at an unlisted temperature: a = 4.350 Å and c = 13.730 Å (Wyckoff, Crystal Structures, volume 1, 1963; COD 9008986). The relaxed volume is 2.8% larger. In the measured cell, the relaxed fractional coordinates put every atom within 0.08 Å of its measured place."], "notes_on_the_results": {"notes": ["Relaxed AuI: space group P4_2/ncm, 8 atoms in the primitive cell, 33.37 Å³ per atom, 8.06 g/cm³", "Neighbours: Au has 2 I at 2.59 Å (180° apart) and 4 Au at 3.07 Å. I has 2 Au at 2.59 Å (73° apart).", "The strongest bonds, judged by their lengths, form layers, and the shortest contact between those is I–I at 4.22 Å.", "Formation energy: −0.067 eV per atom, from fcc Au (space group Fm-3m) and solid I₂ (space group Cmce).", "Magnetism: no moments survive from a start with parallel spins.", "Band gap (SCAN): 1.71 eV, indirect, from Γ to a point near k = (0.45, 0, 0). The least direct gap is 2.08 eV, at Γ. Spin–orbit coupling, which is left out, may narrow this gap. In our tests on 207 iodides, pooled over methods from PBE and r²SCAN to hybrids and G₀W₀, it took 0.2 eV off the gap in the median, and up to 0.5. Here k is in the reciprocal axes of the conventional cell."]}, "run_times": {"this_calculation": ["VASP, SCAN single point (8 atoms, 18 k-points, spin-polarised, light settings): 2.1 min on 4 vCPUs (AMD EPYC).", "The learned potential PET-OMat, finite-difference Hessian to precondition DFT's relaxation, 2 runs (8 atoms): 9 to 11 s each on 4 vCPUs (AMD EPYC).", "VASP, SCAN relaxation (8 atoms, 18 k-points, 4 steps): 5.3 min on 4 vCPUs (AMD EPYC).", "VASP, SCAN relaxation (8 atoms, 100 k-points, 3 steps): 4.3 min on 16 vCPUs (AMD EPYC).", "VASP, SCAN single point with band energies (8 atoms, 32 k-points, bands at 79 k-points): 9.8 min on 4 vCPUs (AMD EPYC).", "Together these used 2.3 vCPU-hours."]}}